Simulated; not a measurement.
{"formula": "Ti4Ni2P3", "space_group": "Amm2", "property": "optical response and colour of a metal", "method": {"name": "r²SCAN", "program": "dft", "known_error": "In our tests on 21 metals, its reflectance near 633 nm missed the measured one by 4 percentage points in the median, but by 19 to 28 in copper, TiN and AuAl₂, and in an earlier test by 38 in VN."}, "notes": ["The spectrum is that of independent particles, without local fields or spin–orbit coupling. The free electrons' damping isn't calculated, but taken as 0.1 eV. The transitions between bands are smeared by 0.1 eV, and their lifetimes, which would smooth peaks and dips, are left out.", "A reflectance is a flat surface's at normal incidence, and the colour is that of its mirror reflection in daylight. They and ε are means over polarisations. The film is free-standing and has that mean ε, and the sunlight is AM1.5G. The sphere is far smaller than the wavelength, and a value for a range is a mean over photon energy.", "The lowest plasmon is taken as the first energy at which ε₁ rises through zero with an ε₂ under 2, or under 5 if that zero is sharp. The strongest peak of energy loss can lie far higher. Over 8 eV ε₁ often grazes zero, so the plasmon can be many eV wide, and another zero could have counted. Its energy hasn't been tested against measurement."], "structure": {"cell": {"a": 3.46, "b": 10.777, "c": 6.314}, "sites": [["Ti", "2a", 0, 0, 0], ["Ti", "2b", 0.5, 0, 0.3434], ["Ti", "4d", 0, 0.2047, 0.3811], ["Ni", "4e", 0.5, 0.1273, 0.7152], ["P", "2a", 0, 0, 0.6116], ["P", "4e", 0.5, 0.1694, 0.082]], "relaxed_in": "r²SCAN", "starting_structure": "a calculated one, made by putting other elements into a structure from the Materials Project or the Crystallography Open Database and relaxing it with the learned potential PET-OMat"}, "values": {"unscreened_plasma_energy_of_free_electrons_eV": 2.04, "least_unscreened_plasma_energy_over_polarisations_eV": 1.61, "polarisation_of_plasmon_and_onset": "along b", "lowest_plasmon_eV": 20.7, "interband_onset_eV": null, "reflectance_percent": {"450 nm": 48, "550 nm": 50, "633 nm": 51, "650 nm": 52}, "permittivity_at_633_nm": {"ε1": 1.6, "ε2": 19}, "interband_ε2": {"0.5 eV": 66, "0.75 eV": 42, "1 eV": 37, "1.25 eV": 37, "1.5 eV": 28, "2 eV": 19, "3 eV": 14, "5 eV": 9.7}, "colour_CIELAB": {"L*": 76, "a*": 0, "b*": 2, "C*": 2}, "sunlight_absorbed_by_an_opaque_piece_percent": 45, "daylight_through_a_10_nm_film_percent": 25, "width_of_hyperbolic_range_eV": 0.0, "absorption_of_a_small_sphere_in_water_um2_per_um3": {"400 to 700 nm": 14, "700 to 1350 nm": 4.4}, "mean_interband_ε2_from_800_to_2500_nm": 41}, "ground_state": {"method": "r²SCAN", "program": "dft", "energy_above_hull_meV_per_atom": 15, "magnetic_order": "none"}, "notes_on_the_results": {"notes": ["The free electrons' plasma energy is 2.04 eV (1.6 along a, 2.4 along b and 2.0 along c). The plasmon is given for light polarised along b, where the crystal conducts best. That polarisation's ε₁ first rises through zero at 0.23 eV, but with an ε₂ of 100 that is too damped to count as a plasmon. The lowest zero that is sharp, or has little loss, is the plasmon at 20.70 eV.", "For light polarised along b, the ε₂ of the transitions between bands is already over 1 at 0.3 eV, the lowest energy that is looked at, so no onset is given. A clear window, in which it stays under 1 just above the plasmon, is looked for only where the plasmon lies under 5 eV.", "At 633 nm, depending on the polarisation, it reflects 50% along a, 48% along b and 56% along c, a contrast of 7 points by the unrounded values.", "The absorption of a small sphere of it in water has no strong, clear peak between 0.5 and 5 eV, but rises to 44 μm² per μm³ by 5 eV. The sphere's plasmon needs ε₁ near −3.5 and a small ε₂.", "From 5.45 eV to 6.24 eV, ε₁ is negative for one polarisation and positive for another, and that is the widest of several such stretches. But to count as hyperbolic it has to be larger in size than ε₂ in both, and no such range is 0.05 eV wide. Within that stretch it comes nearest at 6.08 eV, where ε is −1.1 + 9.0i along a, 0.92 + 9.7i along b and 1.4 + 11i along c."]}, "run_times": {"this_property": ["r²SCAN single point with independent-particle optics (9 atoms, 528 k-points, 264-point k-mesh for the optics, 118 bands, k·p interpolation between the k-points): 95 s on 4 vCPUs (AMD EPYC)."]}}